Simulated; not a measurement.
{"reaction": "Sr(mmp)2 → Sr(mmp) + mmp", "what": "Loss of mmp from bis(1-methoxy-2-methyl-2-propoxo)strontium as a radical, in the gas", "ligands": {"mmp": "1-methoxy-2-methyl-2-propoxo"}, "about": "Each species is calculated as one uncharged molecule in vacuum, in its lowest form found, whatever its form in a real solid, liquid or vapour. Molecules are chosen to fill series, and some have never been made.", "series": ["Loss of mmp from M(mmp)2 as a radical, in the gas", "Loss of X from SrX2 as a radical, in the gas"], "method": {"program": "The DFT code, in Gaussian basis sets, with all electrons and scalar relativity (X2C).", "structures": "Shapes, conformers and spins were searched with the learned potential OrbMol-v2. The lowest few of each spin were then relaxed in PBE0-D3(BJ), which also gave the harmonic vibrations. That used x2c-TZVPPall on C and H, and the energies' basis on other atoms.", "energies": "Single points on those structures, each with a search for lower electronic states, in x2c-TZVPPall (quadruple zeta from K on) with added diffuse functions, and with no counterpoise correction. Open shells are unrestricted, and so is a singlet where that lowers it. Each species has the spin that is lowest in ωB97M-V, which is the main method. ωB97M(2) is a double hybrid.", "CCSD(T)": "On restricted Hartree–Fock orbitals, in x2c-TZVPPall, plus MP2's change on going to x2c-QZVPPall with added diffuse functions. Hf to Hg instead have cc-pwCVTZ-PP and cc-pwCVQZ-PP, with core potentials. The valence is correlated, with any shells just under it, and the rest is frozen. It isn't extrapolated to a complete basis.", "thermal_terms": "An ideal gas at 1 bar, of rigid rotors with PBE0-D3(BJ)'s unscaled harmonic vibrations. The entropy of modes under about 100 cm⁻¹ is damped by Grimme's formula. Only one conformer counts, so entropies and free energies of floppy molecules are rough. All the methods share these terms, and the spin–orbit shift.", "charges_and_bond_orders": "Intrinsic charges and spin populations come from the DFT code's own form of intrinsic atomic orbitals, and bond orders are Wiberg–Mayer indices in similar orbitals.", "spin_orbit_coupling": "Its shift is that of self-consistent two-component PBE0, in a triple-zeta basis with spin–orbit core potentials on heavy atoms. A light degenerate radical has its first-order lowering instead, and a free F, Cl or Br atom has its hydride's shift plus that lowering (an atom's from the DFT code's built-in PBE atom)."}, "check_against_measurements": "This reaction counts as unchecked, as the check had too few cases like it. On 36 measured main-group bond enthalpies (nearly all to H, halogens or alkyls, and none of them to Ga or In), ωB97M-V is off by a mean of 10 kJ/mol (3.1%), and passes the marks that were set beforehand.", "check_of_the_search": "Of 139 random reactions that were searched again, with 2.5 times the effort and other random starts, 0 of 263 species and 2 of 32 saddles came out over 4 kJ/mol lower. The largest fall in a barrier was 41 kJ/mol (13%). The reaction enthalpies moved by a mean of 0.1 kJ/mol (0.04%). That leaves out 1 whose repeat hadn't ended.", "products_less_reactants": {"enthalpy_at_298_K_kJ_per_mol": {"ωB97M-V": 443.0, "PBE0-D3(BJ)": 410.0, "r²SCAN-D4": 406.0, "ωB97M(2)": 432.8, "CCSD(T)": 451.2}, "agreement": "The 5 values agree on its sign. They span 45 kJ/mol, or 10% of ωB97M-V's.", "its_parts_kJ_per_mol": {"ωB97M-V electronic energy": 449.3, "spin–orbit shift": 0.0, "PBE0-D3(BJ) zero-point energy": -5.2, "heating to 298 K": -1.1}, "PBE0-D3(BJ)_entropy_at_298_K_J_per_mol_K": 203, "ωB97M-V_Gibbs_energy_at_1_bar_kJ_per_mol": {"298 K": 382, "500 K": 338, "700 K": 294}, "D3(BJ)_dispersion's_part_of_PBE0's_value_kJ_per_mol": 18.5}, "the_broken_bond_in_PBE0-D3(BJ)": {"ligand": "mmp", "binds": "by 2 of its 2 possible donor atoms", "distances_Å": {"Sr–O": [2.264, 2.553]}, "sum_of_those_bonds'_orders": 0.33, "ligand's_intrinsic_charge_e": -0.92, "ligand's_Bader_charge_e": -0.82, "electronic_energy_to_part_the_unrelaxed_fragments_kJ_per_mol": 444, "their_relaxation_afterwards_kJ_per_mol": {"the rest": -5, "the ligand": -24}}, "ceilings_on_the_rate": {"method": "A rough ceiling, as no path was searched: the equilibrium constant, times the rate at which the two products would rejoin if every collision of hard spheres 5 Å across did so, and at most kT/h. A barrier to rejoining, a change of spin or the need to line up makes the real rate lower, perhaps by powers of ten. It's the forward rate alone, in the high-pressure limit, so a small molecule at a reactor's pressure can be far slower, and a surface far faster. The rates aren't checked against measurements, and an error of 10 kJ/mol changes one 8-fold at 300 °C. The methods share their entropies, whose error can be tenfold too, and isn't in the spread.", "200 °C": {"log10_of_the_rate_per_s": {"ωB97M-V": -28.3, "PBE0-D3(BJ)": -24.7, "r²SCAN-D4": -24.2, "ωB97M(2)": -27.2, "CCSD(T)": -29.2}, "spread_across_methods_in_powers_of_ten": 5.0, "in_ωB97M-V": {"set_by": "the products' parting", "ΔH_kJ_per_mol": 441, "log10_of_the_prefactor_of_exp(−ΔH/RT)_per_s": 20.3}}, "300 °C": {"log10_of_the_rate_per_s": {"ωB97M-V": -19.7, "PBE0-D3(BJ)": -16.7, "r²SCAN-D4": -16.4, "ωB97M(2)": -18.8, "CCSD(T)": -20.5}, "spread_across_methods_in_powers_of_ten": 4.1, "in_ωB97M-V": {"set_by": "the products' parting", "ΔH_kJ_per_mol": 439, "log10_of_the_prefactor_of_exp(−ΔH/RT)_per_s": 20.3}}, "400 °C": {"log10_of_the_rate_per_s": {"ωB97M-V": -13.7, "PBE0-D3(BJ)": -11.2, "r²SCAN-D4": -10.8, "ωB97M(2)": -12.9, "CCSD(T)": -14.4}, "spread_across_methods_in_powers_of_ten": 3.5, "in_ωB97M-V": {"set_by": "the products' parting", "ΔH_kJ_per_mol": 438, "log10_of_the_prefactor_of_exp(−ΔH/RT)_per_s": 20.3}}}, "species": [{"species": "Sr(mmp)2", "name": "bis(1-methoxy-2-methyl-2-propoxo)strontium", "formula": "C10H22O4Sr", "spin": "singlet", "starts_relaxed": {"by the learned potential": 32, "by DFT, until clearly higher": 2}, "in_PBE0-D3(BJ)": {"bonds_to_the_centre": [{"ligand": "mmp", "count": 1, "binds": "by 2 of its 2 possible donor atoms", "distances_Å": {"Sr–O": [2.264, 2.553]}, "sum_of_those_bonds'_orders": 0.33, "ligand's_intrinsic_charge_e": -0.92}, {"ligand": "mmp", "count": 1, "binds": "by 2 of its 2 possible donor atoms", "distances_Å": {"Sr–O": [2.252, 2.525]}, "sum_of_those_bonds'_orders": 0.36, "ligand's_intrinsic_charge_e": -0.94}], "angles_degrees": {"O–Sr–O": [67, 68, 85, 103, 104, 148]}, "centre's_charge_e": {"intrinsic": 1.85, "Bader": 1.65}, "dipole_moment_D": 1.15, "highest_filled_level_eV": -5.75, "orbital_gap_eV": 5.02, "zero_point_energy_kJ_per_mol": 828.2, "entropy_at_298_K_J_per_mol_K": 609, "strongest_harmonic_infrared_bands_[cm⁻¹,km/mol]": [[1012, 208], [1152, 131], [1204, 128], [1254, 135], [3032, 125]], "atoms_Å": "Sr 0.000 0.000 0.000; O -0.972 1.568 1.312; C -1.119 2.884 0.950; C -1.139 3.798 2.177; C -2.414 3.086 0.152; C 0.076 3.317 0.089; O 0.294 2.353 -0.945; C 1.300 2.750 -1.849; H -1.214 4.859 1.918; H -0.233 3.643 2.768; H -1.996 3.534 2.800; H -2.383 2.511 -0.777; H -3.253 2.726 0.748; H -2.591 4.135 -0.104; H -0.083 4.299 -0.374; H 0.980 3.363 0.711; H 1.472 1.928 -2.544; H 2.237 2.965 -1.324; H 0.990 3.640 -2.405; O 1.876 -1.064 -0.650; C 3.069 -1.059 0.033; C 3.871 0.207 -0.295; C 3.908 -2.292 -0.303; C 2.782 -1.085 1.544; O 1.750 -0.144 1.815; C 1.568 0.149 3.181; H 4.858 0.212 0.176; H 4.000 0.272 -1.377; H 3.328 1.094 0.040; H 4.835 -2.342 0.277; H 4.164 -2.272 -1.363; H 3.325 -3.196 -0.114; H 3.670 -0.829 2.135; H 2.439 -2.085 1.844; H 1.345 -0.759 3.752; H 2.467 0.614 3.599; H 0.728 0.841 3.244"}}, {"species": "Sr(mmp)", "name": "(1-methoxy-2-methyl-2-propoxo)strontium", "formula": "C5H11O2Sr", "spin": "doublet", "⟨S²⟩_in_ωB97M-V": 0.75, "starts_relaxed": {"by the learned potential": 24, "by DFT, until clearly higher": 1}, "in_PBE0-D3(BJ)": {"bonds_to_the_centre": [{"ligand": "mmp", "count": 1, "binds": "by 2 of its 2 possible donor atoms", "distances_Å": {"Sr–O": [2.165, 2.576]}, "sum_of_those_bonds'_orders": 0.38, "ligand's_intrinsic_charge_e": -0.97}], "angles_degrees": {"O–Sr–O": [67]}, "centre's_charge_e": {"intrinsic": 0.97, "Bader": 0.84}, "centre's_intrinsic_spin_population": 0.95, "dipole_moment_D": 3.03, "highest_filled_level_eV": -3.28, "orbital_gap_eV": 1.94, "zero_point_energy_kJ_per_mol": 414.4, "entropy_at_298_K_J_per_mol_K": 429, "strongest_harmonic_infrared_bands_[cm⁻¹,km/mol]": [[1006, 64], [1019, 66], [1140, 77], [1205, 76], [1255, 81]], "atoms_Å": "Sr 0.000 0.000 0.000; O -0.706 -1.290 1.588; C -0.297 -1.320 2.907; C 0.948 -2.199 3.058; C -1.408 -1.845 3.812; C 0.030 0.111 3.349; O 0.811 0.742 2.330; C 1.360 1.971 2.749; H 1.781 -1.786 2.484; H 0.727 -3.193 2.668; H 1.263 -2.294 4.100; H -1.130 -1.822 4.870; H -2.313 -1.251 3.671; H -1.635 -2.876 3.537; H 0.592 0.131 4.290; H -0.896 0.685 3.481; H 0.575 2.670 3.058; H 1.907 2.399 1.909; H 2.050 1.820 3.586"}}, {"species": "mmp", "name": "1-methoxy-2-methyl-2-propoxyl radical", "formula": "C5H11O2", "smiles": "COCC(C)(C)[O]", "spin": "doublet", "⟨S²⟩_in_ωB97M-V": 0.755}], "run_times": ["search over shapes, conformers and spins, with the learned potential OrbMol-v2, 3 runs (18 to 37 atoms): 52 to 384 s each on 4 vCPUs (AMD EPYC).", "PBE0-D3(BJ) relaxations and vibrations, in the DFT code (37 atoms): 592 s on 16 vCPUs (AMD EPYC).", "single points in four functionals, with PBE0's charges and bond orders, in the DFT code (37 atoms): 334 s on 16 vCPUs (AMD EPYC).", "PBE0-D3(BJ) relaxations and vibrations, in the DFT code, 2 runs (18 to 19 atoms): 111 to 413 s each on 8 vCPUs (AMD EPYC).", "single points in four functionals, with PBE0's charges and bond orders, in the DFT code, 2 runs (18 to 19 atoms): 78 to 569 s each on 8 vCPUs (AMD EPYC).", "PBE0 single points without and with spin–orbit coupling, in the DFT code (37 atoms): 46 s on 16 vCPUs (AMD EPYC).", "CCSD(T) in a triple-zeta basis, and MP2 in a quadruple-zeta one, in the DFT code (37 atoms): 100 s on one H200.", "PBE0 single points without and with spin–orbit coupling, in the DFT code (19 atoms): 148 s on 8 vCPUs (AMD EPYC).", "CCSD(T) in a triple-zeta basis, and MP2 in a quadruple-zeta one, in the DFT code, in which at least one calculation stopped for want of memory (19 atoms): 735 s on 16 vCPUs (AMD EPYC).", "CCSD(T) in a triple-zeta basis, and MP2 in a quadruple-zeta one, in the DFT code, in which at least one calculation stopped for want of memory (19 atoms): 460 s on 32 vCPUs (Intel Xeon).", "CCSD(T) in a triple-zeta basis, and MP2 in a quadruple-zeta one, in the DFT code (19 atoms): 2,279 s on 60 vCPUs (Intel Xeon).", "PBE0 single points without and with spin–orbit coupling, in the DFT code (18 atoms): 130 s on 4 vCPUs (AMD EPYC).", "CCSD(T) in a triple-zeta basis, and MP2 in a quadruple-zeta one, in the DFT code (18 atoms): 1,728 s on 16 vCPUs (AMD EPYC).", "PBE0-D3(BJ) single points of the two unrelaxed fragments, in the DFT code (19 atoms): 27 s on 16 vCPUs (AMD EPYC)."]}